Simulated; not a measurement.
{"formula": "NbCuGeSi", "space_group": "P4/nmm", "property": "plasma frequency and Fermi velocity", "method": {"name": "r²SCAN", "program": "The DFT code and BoltzTraP2 26.3.1", "known_error": "In our tests on 28 metals, its plasma frequencies missed the measured ones by 13% in the median and were mostly too high, most of all in the magnets Fe and FeSn, at 1.7 and 2.6 times the measured."}, "notes": ["BoltzTraP2 interpolated the bands from 1050 irreducible k-points. The sums over the Fermi surface are at 300 K, without spin–orbit coupling. The plasma frequency is Drude's, unscreened. All electrons are taken to have one mean free path λ, which isn't calculated. Correlations that make electrons heavier are left out."], "structure": {"origin_choice": 2, "cell": {"a": 3.617, "c": 8.903}, "sites": [["Nb", "2c", 0.25, 0.25, 0.2787], ["Cu", "2a", 0.75, 0.25, 0], ["Ge", "2c", 0.25, 0.25, 0.8123], ["Si", "2b", 0.75, 0.25, 0.5]], "relaxed_in": "r²SCAN", "starting_structure": "a calculated one from the Open Quantum Materials Database"}, "values": {"plasma_frequency_eV": 2.17, "rms_fermi_velocity_1e5_m_per_s": 3.55, "resistivity_times_mean_free_path_1e-16_ohm_m2": 43.4, "lowest_plasma_frequency_eV": 2.03, "highest_plasma_frequency_eV": 2.42, "resistivity_times_mean_free_path_along_best_axis_1e-16_ohm_m2": 39.1, "resistivity_times_mean_free_path_along_worst_axis_1e-16_ohm_m2": 46.0}, "ground_state": {"method": "r²SCAN", "program": "dft", "energy_above_hull_meV_per_atom": 24, "magnetic_order": "none"}, "notes_on_the_results": {"notes": ["The plasma frequency is 2.03 eV in the ab plane and 2.42 along c, with a root mean square of 2.17. On their own k-mesh, these sums have 0.21 states per eV and atom at the Fermi level.", "The resistivity times λ is 46.0 × 10⁻¹⁶ Ω m² in the ab plane and 39.1 along c, with a harmonic mean of 43.4."]}, "run_times": {"this_property": ["r²SCAN single point with band energies, 2 runs (8 atoms, 384 k-points): 11 s (bands at 75 k-points) and 14 s (bands at 165 k-points) on 4 vCPUs (AMD EPYC).", "r²SCAN single point with band energies, 5 runs (8 atoms, 384 k-points): from 7 s (bands at 320 k-points) to 13 s (bands at 1,050 k-points) on 16 vCPUs (AMD EPYC), summing to 48 s.", "BoltzTraP2, band interpolation and Boltzmann transport, 4 runs (8 atoms, 4 bands): from 4 s (75 irreducible k-points) to 11 s (1,050 irreducible k-points) on 4 vCPUs (AMD EPYC), summing to 24 s.", "Together these used 16 vCPU-minutes."]}}